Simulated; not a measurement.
{"formula": "MnB", "space_group": "Pnma", "property": "barrier to an atom's migration", "of": {"atom": "B", "mechanism": "vacancy", "path": "the easiest that leads in all three directions"}, "method": {"name": "r²SCAN in a supercell, on paths from nudged elastic bands in the learned potential PET-OMat", "program": "The DFT code, with UPET 0.3.1 and ASE 3.30 for the paths"}, "notes": ["The barrier is the least energy, above the lowest form of one isolated vacancy, at which the hops that were found join into one network in three directions. The energy to make the vacancy, its binding to other defects, and zero-point motion are left out.", "The supercell has 64 atoms and repeats every 8.2 Å, with the crystal's lattice held. The vacancy is neutral, since the crystal is a metal.", "The potential's own figures and the size corrections come from structures that the learned potential PET-OMat relaxed and DFT didn't. The potential was trained on PBE.", "Each energy has its own size correction, for the strain between the defect and its periodic copies, which the potential finds in a cell of 256 atoms.", "PET-OMat takes no spins as input, and learned mostly from parallel ones.", "The search follows a limited number of forms and hops, and can miss a lower path.", "Fixed settings of the search for hops, unless a run says otherwise: BFGS relaxes the defect's forms to 0.015 eV/Å or for 150 steps, whichever comes first. Each hop is first relaxed halfway along, in up to 5 of the roomiest ways past the atoms in between. Only hops that may bear on a barrier, and a few more, get a band, by one of those ways. Another way gets one only if its middle lies below that band's top, so a lower way can be missed. A band starts with 5 to 9 images between its ends, and has springs of 1 eV/Å² and the improved tangent. FIRE moves it to 0.3 eV/Å or for 25 steps, and then, with its top image climbing and looser limits for the others, to 0.04 eV/Å or for 80 steps. A band that passes a resting place is split there. A top image that hasn't settled is then moved on its own, by BFGS. A hop is given up if its ends relax to other places, if over 0.12 eV/Å is left on its top image, or if an atom jumps over 2.2 Å between images. In a larger cell BFGS relaxes each form and saddle to 0.01 eV/Å or for 110 steps, with a saddle kept from moving along its band. Any band still running 120 minutes into the search is stopped, and so is any relaxation at 180 minutes.", "Fixed settings of DFT's correction of a hop: it takes up to 10 quasi-Newton steps, which start from the potential's force constants and move no atom over 0.2 Å. They end once the next is predicted to change the energy by under 0.02 eV, or 0.06 after the last that is allowed, and that change is added. A saddle whose first forces reach 0.15 eV/Å (rms) is also tested by a step off it, if any step is left.", "The remaining notes are on the crystal's structure and ground state.", "r²SCAN can give a metal moments that are too large, or that the real one lacks, and can choose the wrong order."], "structure": {"cell": {"a": 5.482, "b": 2.957, "c": 4.107}, "sites": [["Mn", "4c", 0.1748, 0.25, 0.1225], ["B", "4c", 0.0339, 0.25, 0.6161]], "relaxed_in": "r²SCAN", "starting_structure": "a measured one from the Crystallography Open Database"}, "values": {"barrier_in_all_three_directions_eV": 3.4, "hops_calculated_in_DFT": [{"between": "two B sites", "length_Å": 2.95, "direction": "along ⟨201⟩", "saddle_above_the_lowest_form_eV": 3.4}], "neighbours_of_the_moving_atom": {"at_the_limiting_saddle": "3 Mn at 1.79 to 2.05 Å, 2 more Mn at 2.21 Å and 6 B at 2.61 to 2.79 Å", "nearest_other_atom_there": "Mn at 3.16 Å", "nearest_Mn_there_had_they_not_moved": "1.48 to 2.09 Å", "nearest_Mn_when_it_is_on_its_lattice_site": "7 at 2.16 to 2.22 Å"}, "size_correction_in_the_barrier_eV": 0.04, "by_the_learned_potential_alone": {"barrier_in_all_three_directions_eV": 2.86, "energies_along_the_limiting_hop_without_size_correction_eV": [0.0, 0.94, 2.33, 2.82, 2.33, 0.9, 0.0], "limiting_hop_bows_by_Å": 0.4}}, "ground_state": {"method": "r²SCAN", "program": "dft", "energy_above_hull_meV_per_atom": 0, "magnetic_order": "ferromagnetic"}, "notes_on_the_results": {"notes": ["The path also needs 1 other kind of hop, with a lower saddle, which this calculation left to the potential.", "The supercell's net moment is 68.7 μB with the vacancy at rest, and 67.4 at the saddle. Each was started from one pattern of spins, and other states of the spins or orbitals, which weren't searched, could shift the barrier.", "On the potential's vacancy and saddle, r²SCAN found forces of 0.17 eV/Å (rms). Relaxing them in r²SCAN moved atoms by up to 0.09 Å. That took 1 step for the vacancy and 1 step for the saddle.", "Of 8 candidate hops, the potential has a finished band for 6. With no correction for the cell's size, it has the limiting hop's top at 2.82 eV. The lowest hops that this calculation left to the potential are one of 1.80 Å, with its top at 0.91 eV; one of 3.47 Å, at 3.82 eV; one of 4.07 Å in the ac plane, at 3.91 eV. Those with no finished band include one of 4.01 Å, whose roughly relaxed middle lies at 3.98 eV.", "The easiest path, which crosses the crystal along b, takes 1.13 eV, by a calculation that rests partly on structures which only the potential relaxed.", "In the supercell the potential has 0.91 eV for the saddle that limits its own easiest path, and on the same structures, with no atom moved, a second potential, MACE-MPA-0, has 0.81 eV."]}, "run_times": {"this_property": ["The learned potential PET-OMat, relaxations and nudged elastic bands for a vacancy's hops, then single points of the smaller cell in MACE-MPA-0 (63 atoms, at least 6 paths, minima and saddles relaxed again with 255 atoms): 6.4 min on 16 vCPUs (Intel Xeon).", "The learned potential PET-OMat, finite-difference Hessian to precondition DFT's steps, 2 runs (63 atoms): 34 to 43 s each on 4 vCPUs (AMD EPYC).", "r²SCAN single point, 5 runs (63 atoms, 96 k-points, spin-polarised): 2.4 to 3.5 min each on 16 vCPUs (AMD EPYC), summing to 14 min.", "Together these used 5.6 vCPU-hours."]}}